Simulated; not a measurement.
{"formula": "LiYAc2S5", "space_group": "Cmc2_1", "property": "relaxed structure and formation energy", "method": {"name": "r²SCAN", "program": "dft", "known_error": "On compounds other than oxides and halides in our tests, it missed measured formation enthalpies by 0.06 eV per atom and volumes by 1.6% on average."}, "notes": ["The values with spin–orbit coupling rest on a further run, with no atom moved. All the others leave it out.", "The hull is built from a list of measured and predicted phases of these elements, in the same method. Most of those were relaxed by a learned potential and then loosely by DFT, which in a few left the potential's cell as it was.", "In our tests the cohesive energies of 22 transition metals missed by 0.4 eV per atom on average, and a compound carries its elements' errors in proportion.", "A label such as Ac1 counts that element's sites, in the structure's order.", "The formation energy is relative to bcc Li, hcp Y (ferromagnetic in r²SCAN, unlike the real metal; the moments lower that metal by about 40 meV per Y atom), fcc Ac and orthorhombic S₈.", "Our list of phases has no other structure of this formula, so none was compared.", "Actinium has no stable isotope, so this crystal is radioactive.", "The gap in r²SCAN is typically 20 to 30% too narrow, by our tests."], "structure": {"cell": {"a": 4.142, "b": 17.026, "c": 12.24}, "sites": [["Li", "4a", 0, 0.0184, 0], ["Y", "4a", 0, 0.3029, 0.4746], ["Ac", "4a", 0, 0.3748, 0.1771], ["Ac", "4a", 0, 0.3903, 0.7923], ["S", "4a", 0, 0.0004, 0.1946], ["S", "4a", 0, 0.1403, 0.4785], ["S", "4a", 0, 0.1938, 0.1247], ["S", "4a", 0, 0.2112, 0.8229], ["S", "4a", 0, 0.4526, 0.4187]], "relaxed_in": "r²SCAN", "before_relaxation": {"source": "a calculated one from the Alexandria database", "space_group": "Cmc2_1", "cell": {"a": 4.145, "b": 17.008, "c": 12.254}, "sites": [["Li", "4a", 0, 0.0184, 0], ["Y", "4a", 0, 0.3027, 0.4751], ["Ac", "4a", 0, 0.3748, 0.1779], ["Ac", "4a", 0, 0.3905, 0.793], ["S", "4a", 0, 0.0004, 0.195], ["S", "4a", 0, 0.1397, 0.4789], ["S", "4a", 0, 0.1935, 0.1259], ["S", "4a", 0, 0.2114, 0.8228], ["S", "4a", 0, 0.4524, 0.4173]]}}, "values": {"formation_energy_eV_per_atom": -2.338, "energy_above_hull_meV_per_atom": 15, "cohesive_energy_eV_per_atom": 5.4, "band_gap_eV": 1.46, "gap_is_direct": false, "least_direct_gap_eV": 1.6, "density_g_per_cm3": 5.47, "volume_Å3_per_atom": 23.98, "magnetic_order": "none", "formation_energy_with_spin_orbit_eV_per_atom": -2.335, "band_gap_with_spin_orbit_eV": 1.43, "least_direct_gap_with_spin_orbit_eV": 1.6, "dimensions_of_bonding": 3, "is_polar": true, "nearest_neighbours_Å": {"Li–S": 2.35, "Y–S": 2.64, "Ac–S": 2.98}, "neighbours": {"Li": "4 S (2 at 2.35, 1 at 2.40 and 1 at 2.72 Å) [LiS₄, with angles of 88, 100, 117 and 124°]", "Y": "6 S (1 at 2.64, 3 at 2.77 and 2 at 2.79 Å) [YS₆ octahedron, angles 84 to 99°]", "Ac1 and Ac2": "8 S at 2.98 to 3.25 Å", "S1": "1 Li at 2.40 Å and 4 Ac (2 at 2.98 and 2 at 3.03 Å)", "S2": "1 Li at 2.72 Å, 1 Y at 2.77 Å and 4 Ac (2 at 3.12 and 2 at 3.20 Å)", "S3 and S4": "2 Y at 2.77 to 2.79 Å (96 to 97° apart) and 3 Ac at 3.07 to 3.25 Å", "S5": "2 Li at 2.35 Å (124° apart), 1 Y at 2.64 Å and 2 Ac at 3.09 and 3.24 Å"}, "shortest_distances_of_other_pairs_Å": {"Li–Y": 3.69, "Y–Ac": 3.84, "Li–Ac": 3.87}, "lowest_mixture_of_other_formulas": [{"formula": "YAc3S6", "space_group": "Pnnm", "share_of_atoms": 0.556, "formation_energy_eV_per_atom": -2.522, "structure_is_by_analogy": true}, {"formula": "LiAcS2", "space_group": "P2_1/c", "share_of_atoms": 0.222, "formation_energy_eV_per_atom": -2.164, "structure_is_from": "Alexandria"}, {"formula": "LiYS2", "space_group": "R-3m", "share_of_atoms": 0.222, "formation_energy_eV_per_atom": -2.123, "structure_is_from": "the Materials Project"}], "energy_above_that_mixture_meV_per_atom": 15}, "notes_on_the_results": {"notes": ["DFT reaches this structure both by itself and after a learned potential has taken the relaxation's first steps. No distortion of lower symmetry was looked for, except any that an order of spins or orbitals brings, so the crystal may be unstable against one.", "Through its 4 S, Li shares edges with 4 Ac, and corners with 2 Li (Li–S–Li 124°), 3 Y and 4 Ac. Through its 6 S, Y shares a face with 1 Ac, edges with 2 Y and 5 Ac, and corners with 3 Li and 5 Ac. Through its 8 S, Ac1 shares faces with 1 Y and 3 Ac, edges with 2 Li, 2 Y and 3 Ac, and corners with 2 Li, 2 Y and 4 Ac. Through its 8 S, Ac2 shares faces with 3 Ac, edges with 2 Li, 3 Y and 3 Ac, and corners with 2 Li, 3 Y and 4 Ac.", "No moments survive from a start with parallel spins.", "The band gap is indirect, from Γ to the zone-boundary point k = (0, 1, 0). The least direct gap lies at a point near k = (0, 0.77, 0). Here k is in the reciprocal axes of the conventional cell."]}, "run_times": {"relaxation_and_ground_state": ["The learned potential PET-MAD, first guess at the structure, which DFT may not use (18 atoms): 11 s on 4 vCPUs (Intel Xeon).", "r²SCAN single point, 4 runs (18 atoms): from 17 s (20 k-points) to 74 s (24 k-points, spin-polarised) on 4 vCPUs, summing to 2.6 min.", "r²SCAN relaxation, 2 runs (18 atoms): 42 s (20 k-points, 4 steps) and 1.8 min (24 k-points, 10 steps) on 4 vCPUs (AMD EPYC).", "r²SCAN single point with band energies (18 atoms, 24 k-points, bands at 48 k-points): 14 s on 16 vCPUs (AMD EPYC).", "r²SCAN single point with band energies, 2 runs (18 atoms, 24 k-points): 20 s (bands at 8 k-points) and 52 s (bands at 16 k-points) on 4 vCPUs.", "r²SCAN+SOC single point with band energies (18 atoms, 20 k-points, bands at 8 k-points): 41 s on 16 vCPUs (AMD EPYC).", "Together these used 40 vCPU-minutes."]}}